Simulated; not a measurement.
{"material": "amorphous Hf₅₅La₂₅Ta₂₀ oxide", "family": "amorphous high-κ oxides", "design": {"base": "Hf", "second": "La", "second_percent": 25, "third": "Ta", "third_percent": 20, "fourth": null, "fourth_percent": 0, "nitrogen": 0}, "nominal_atomic_percent": {"Hf": 18.49, "La": 8.4, "O": 66.39, "Ta": 6.72}, "method": "One cell of this glass, which learned potentials quenched from the melt and DFT then relaxed. One cell's values scatter about the glass's. Springs kept the hot anions from pairing. So fast a quench leaves more disorder than a real glass has, and the composition may really crystallise or unmix. VASP then calculated the cells in r²SCAN+rVV10 at one k-point, without spin. A cell counts as relaxed if no force is over 0.15 eV/Å. A learned potential proposes how the ions follow a strain or a field, and directions in which it slides are pinned. That can leave one cell's modulus a fifth too high. The moduli are Voigt's averages, an upper bound. Neighbours are counted within 1.32 times the cation's usual distance to its three nearest anions, and their means are over the cations. The mean bond length averages each kind of bond's median. The formation energy is from the elements' crystals and molecules, whose runs had their own cutoff and k-meshes, with no correction. The electrons' responses are plain r²SCAN's. The spectrum is of independent electrons on a finer mesh, with the empty bands raised by HSE06's shift. Tauc's line is fitted where α is 30,000 to 200,000 per cm, and no gap is given where it ends well below the cells' lowest transitions. The index is at 633 nm, from ε∞ in a finite field, with that spectrum's dispersion.", "check_against_measurements": {"summary": "Against measurements on dense films and bulk glasses of oxides and oxynitrides, this method's mean error, and its root-mean-square error in a change, were: density 1% low and 5% (45 cases); Young's modulus 18% low and 21% (29 cases); index 1% high and 3% (34 cases); dielectric constant κ 3% low and 37% (76 cases); Tauc gap 13% low and 23% (31 cases, and 1 with no value). Over amorphous materials of all sorts, they were 1% high and 2% for 50 bond lengths, and 1% high and 13% for 53 coordination numbers. No formation energy or thermal conductivity was compared.", "properties": {"density": {"bar": "met", "least_change_taken_as_resolved": "12%"}, "Young's modulus": {"bar": "missed, with an error in a change of 21% (23% among films), against a bar of 11% and 64% for predicting no change", "least_change_taken_as_resolved": "26%"}, "refractive index": {"bar": "missed, with an error in a change of 4.1% among films, against a bar of 3.5% and 19% for predicting no change", "least_change_taken_as_resolved": "7%"}, "dielectric constant κ": {"bar": "missed, with an error in a change of 37% (45% among films), against a bar of 15% and 90% for predicting no change", "least_change_taken_as_resolved": "57%"}, "Tauc gap": {"bar": "missed, with an error in a change of 23%, against a bar of 9% and 39% for predicting no change", "least_change_taken_as_resolved": "26%"}, "mean bond length": {"bar": "missed, with an error in a change of 2.7% among films, against a bar of 2% and 22% for predicting no change", "least_change_taken_as_resolved": "4%"}, "mean coordination number": {"bar": "missed, with an error in a change of 13% (15% among films), against a bar of 10% and 69% for predicting no change", "least_change_taken_as_resolved": "17%"}}}, "atoms_in_the_cell": {"Hf": 19, "La": 9, "O": 69, "Ta": 7}, "density_g_per_cm3": 8.022, "youngs_modulus_gpa": 99.329, "mean_coordination": 6.314, "mean_bond_length_angstrom": 2.189, "formation_energy_ev_per_atom": -3.594, "static_dielectric_constant": 18.193, "refractive_index": 2.048, "tauc_gap_ev": 5.145, "bulk_modulus_gpa": 104.183, "shear_modulus_gpa": 37.033, "electronic_dielectric_constant": 4.068, "hse06_gap_between_levels_at_gamma_ev": 4.589, "failures": [], "structure_from_the_learned_potential": {"cubic_cell_side_angstrom": 11.349, "positions_angstrom": {"Hf": [[5.583, 1.184, 4.318], [9.77, 9.843, 8.287], [4.3, 10.187, 9.422], [6.994, 10.416, 6.772], [6.228, 7.725, 4.833], [6.611, 7.379, 8.83], [2.312, 7.696, 0.096], [1.411, 3.895, 6.848], [7.268, 7.285, 1.157], [4.226, 6.397, 2.635], [0.657, 7.666, 6.628], [6.612, 3.598, 2.194], [9.265, 2.011, 3.23], [1.133, 11.267, 7.467], [7.723, 1.923, 10.771], [9.355, 4.609, 0.354], [4.185, 4.039, 4.846], [7.709, 10.149, 10.656], [10.081, 5.544, 7.94]], "La": [[4.828, 10.037, 1.824], [1.01, 4.216, 2.829], [4.816, 4.156, 10.74], [3.27, 9.597, 5.262], [1.147, 4.531, 10.154], [4.993, 1.885, 7.793], [9.504, 1.883, 7.677], [10.768, 10.842, 1.074], [3.552, 6.301, 8.094]], "O": [[8.131, 0.431, 9.333], [8.667, 2.851, 1.388], [8.044, 5.931, 8.19], [5.503, 9.265, 5.954], [11.236, 4.382, 0.835], [7.859, 9.227, 5.076], [2.274, 7.212, 2.069], [7.898, 9.324, 1.291], [6.214, 6.848, 6.728], [1.275, 9.913, 2.651], [3.544, 0.571, 1.453], [9.676, 3.993, 3.54], [6.7, 10.883, 3.192], [0.295, 8.362, 0.741], [0.113, 4.645, 5.353], [7.38, 2.27, 3.679], [5.767, 10.47, 10.909], [6.149, 2.523, 0.66], [8.999, 10.994, 6.87], [9.021, 3.292, 10.183], [4.238, 11.138, 3.922], [2.567, 7.98, 6.941], [7.641, 5.246, 1.36], [0.121, 9.518, 7.155], [1.875, 2.89, 4.787], [2.634, 3.194, 0.261], [3.674, 0.928, 9.878], [5.122, 4.928, 1.559], [7.323, 7.843, 3.107], [0.941, 7.141, 10.086], [4.531, 8.18, 3.739], [10.169, 1.768, 5.183], [5.33, 5.782, 4.281], [5.556, 5.737, 9.241], [9.805, 9.454, 10.425], [10.211, 5.633, 9.995], [5.62, 11.021, 8.156], [0.886, 5.894, 7.675], [10.148, 6.741, 6.178], [5.255, 7.59, 1.219], [7.935, 5.889, 4.878], [10.22, 7.74, 8.589], [1.108, 8.053, 4.701], [4.255, 2.114, 5.617], [6.608, 0.884, 6.036], [10.934, 0.146, 8.716], [2.905, 10.669, 7.908], [9.385, 6.829, 0.598], [0.156, 1.757, 2.936], [2.66, 3.781, 8.532], [5.87, 4.004, 6.395], [10.099, 8.893, 2.965], [8.546, 0.295, 0.413], [0.855, 1.84, 6.871], [6.353, 2.699, 9.413], [3.035, 4.95, 6.212], [10.92, 6.336, 3.271], [7.345, 7.945, 10.584], [8.95, 4.209, 6.629], [1.294, 11.164, 5.364], [3.03, 4.932, 3.382], [11.076, 3.759, 8.193], [3.095, 6.005, 10.7], [7.741, 9.215, 8.389], [4.839, 8.337, 8.847], [5.037, 2.916, 3.328], [3.161, 9.402, 11.016], [0.928, 0.761, 11.307], [9.366, 11.323, 3.085]], "Ta": [[10.484, 7.585, 10.581], [8.221, 9.754, 3.247], [7.27, 5.189, 6.523], [2.682, 1.324, 0.064], [0.529, 8.277, 2.883], [0.643, 1.475, 4.771], [9.948, 5.514, 4.62]]}}, "structure_relaxed_by_dft": {"cubic_cell_side_angstrom": 11.322, "positions_angstrom": {"Hf": [[5.569, 1.164, 4.306], [9.768, 9.854, 8.274], [4.3, 10.178, 9.423], [6.988, 10.388, 6.756], [6.227, 7.681, 4.832], [6.596, 7.387, 8.807], [2.321, 7.672, 0.088], [1.408, 3.899, 6.814], [7.249, 7.263, 1.145], [4.218, 6.358, 2.626], [0.645, 7.668, 6.668], [6.58, 3.578, 2.179], [9.236, 2.025, 3.215], [1.148, 11.28, 7.456], [7.71, 1.918, 10.744], [9.318, 4.607, 0.325], [4.165, 3.998, 4.826], [7.697, 10.127, 10.633], [10.05, 5.532, 7.917]], "La": [[4.802, 9.995, 1.835], [1.002, 4.214, 2.801], [4.792, 4.125, 10.705], [3.254, 9.547, 5.255], [1.136, 4.52, 10.115], [4.967, 1.853, 7.772], [9.472, 1.897, 7.663], [10.752, 10.807, 1.095], [3.575, 6.278, 8.059]], "O": [[8.134, 0.413, 9.301], [8.637, 2.854, 1.365], [8.03, 5.984, 8.141], [5.505, 9.225, 5.958], [11.2, 4.389, 0.815], [7.854, 9.18, 5.069], [2.266, 7.18, 2.063], [7.864, 9.309, 1.294], [6.097, 6.791, 6.731], [1.344, 9.872, 2.667], [3.543, 0.579, 1.484], [9.562, 4.03, 3.513], [6.677, 10.858, 3.204], [0.306, 8.328, 0.744], [0.07, 4.614, 5.332], [7.347, 2.257, 3.666], [5.76, 10.46, 10.906], [6.13, 2.483, 0.654], [8.991, 10.969, 6.834], [9.008, 3.281, 10.122], [4.224, 11.083, 3.926], [2.552, 7.986, 6.982], [7.566, 5.22, 1.266], [0.153, 9.538, 7.164], [1.878, 2.905, 4.761], [2.585, 3.185, 0.29], [3.714, 0.962, 9.886], [5.083, 4.876, 1.544], [7.313, 7.801, 3.095], [0.951, 7.123, 10.05], [4.527, 8.127, 3.742], [10.141, 1.797, 5.147], [5.351, 5.718, 4.232], [5.588, 5.723, 9.245], [9.79, 9.438, 10.406], [10.171, 5.636, 9.959], [5.646, 10.977, 8.17], [0.884, 5.863, 7.658], [10.141, 6.733, 6.162], [5.232, 7.548, 1.199], [7.895, 5.94, 4.932], [10.252, 7.737, 8.546], [1.102, 8.04, 4.731], [4.216, 2.077, 5.597], [6.583, 0.883, 6.035], [10.915, 0.192, 8.695], [2.93, 10.707, 7.903], [9.361, 6.814, 0.61], [0.144, 1.77, 2.899], [2.675, 3.744, 8.486], [5.803, 3.971, 6.39], [10.098, 8.899, 2.956], [8.552, 0.297, 0.411], [0.824, 1.858, 6.821], [6.364, 2.683, 9.366], [3.02, 4.961, 6.167], [10.916, 6.329, 3.258], [7.337, 7.942, 10.559], [8.905, 4.203, 6.635], [1.309, 11.142, 5.361], [3.024, 4.908, 3.365], [11.061, 3.75, 8.176], [3.097, 5.982, 10.652], [7.746, 9.184, 8.36], [4.819, 8.326, 8.853], [5.006, 2.882, 3.308], [3.148, 9.398, 11.009], [0.947, 0.69, 11.251], [9.32, 11.314, 3.07]], "Ta": [[10.47, 7.577, 10.561], [8.206, 9.722, 3.239], [7.211, 5.164, 6.537], [2.677, 1.314, 0.085], [0.556, 8.244, 2.898], [0.649, 1.474, 4.745], [9.903, 5.53, 4.606]]}}, "run_times": ["melt and quench on the learned potential PET-MAD-S 1.6 (with VASP's single points, to correct its pressure), 6 runs (96 to 104 atoms): 7,466 to 8,457 s each on 4 vCPUs (AMD EPYC).", "r²SCAN+rVV10 relaxation in VASP, 6 runs (96 to 104 atoms): 516 to 3,133 s each on 16 vCPUs (AMD EPYC, Intel Xeon).", "r²SCAN response to a field in VASP, 4 runs (98 to 104 atoms): 2,062 to 3,987 s each on 16 vCPUs (AMD EPYC, Intel Xeon).", "r²SCAN+rVV10 force constants in VASP, 4 runs (98 to 104 atoms): 1,146 to 2,071 s each on 16 vCPUs (AMD EPYC, Intel Xeon).", "r²SCAN+rVV10 elastic constants in VASP, 6 runs (96 to 104 atoms): 1,728 to 5,448 s each on 16 vCPUs (AMD EPYC, Intel Xeon).", "HSE06 levels in VASP, 4 runs (98 to 104 atoms): 382 to 706 s each on 16 vCPUs (AMD EPYC, Intel Xeon).", "r²SCAN optical spectrum in VASP, 4 runs (98 to 104 atoms): 853 to 1,034 s each on 16 vCPUs (Intel Xeon)."]}